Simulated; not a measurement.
{"formula": "SrSe", "space_group": "Fm-3m", "property": "the elastic constants, and the bulk, shear and Young's moduli", "method": {"name": "small strains, starting from the crystal as relaxed in vdW-DF2", "program": "VASP 6.6.1", "run_in": "vdW-DF2", "as_run": ["VASP strained the relaxed crystal, in vdW-DF2."], "in_general": "The cell is strained slightly along each independent direction, its atoms are relaxed, and the elastic constants are read from the stresses, in the ground state's own method and magnetic order. The moduli are Hill's means for a dense polycrystal at 0 K. They say how a perfect crystal gives at first, and nothing of when it yields or breaks. Our DFT code, VASP or ABINIT gives the forces and stresses, and our own scripts fit the constants to them. Outside our DFT code they also relax the atoms, and they correct VASP's stress for its cutoff."}, "notes": ["VASP strained the relaxed crystal, in vdW-DF2."], "values": {"bulk_modulus_in_GPa": 40, "shear_modulus_in_GPa": 27, "Young's_modulus_in_GPa": 65}, "structure": {"cell": {"a": 6.408}, "sites": [["Sr", "4a", 0, 0, 0], ["Se", "4b", 0.5, 0.5, 0.5]], "relaxed_in": "vdW-DF2", "starting_structure": "a measured one from the Crystallography Open Database"}, "notes_on_the_results": {"notes": ["Elastic constants in GPa (atoms relaxed under strains of about 1%): C₁₁ = 89.5, C₁₂ = 14.6, C₄₄ = 21.2.", "A polycrystal, by Hill's mean: bulk modulus 39.6 GPa, shear modulus 26.7 GPa, Young's modulus 65.4 GPa, Poisson's ratio 0.22."]}, "run_times": {"this_calculation": ["The learned potential PET-OMat, finite-difference Hessian to precondition DFT's relaxation, 2 runs (2 atoms): 1 s each on 4 vCPUs (AMD EPYC).", "VASP, vdW-DF2 relaxation in a fixed cell for the elastic constants, 2 runs (2 atoms, 7×7×7 k-mesh, 1 step): 20 to 28 s each on 16 vCPUs (AMD EPYC).", "Together these used 13 vCPU-minutes."]}}